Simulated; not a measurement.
{"material": "amorphous SiO₂/largely crystalline HfO₂ with an oxide layer of 50% Dy and 50% Zr, at 10.9×10¹⁴ cations/cm²", "family": "thinner and thicker dipole layers between amorphous silica and largely crystalline hafnia", "design": {"dopant": "Dy", "codopant": "Zr", "share": 50, "cations": 12}, "added_cations_1e14_per_cm2": {"Dy": 5.44, "Zr": 5.44}, "method": "Learned potentials made this structure. NEP89 quenched the two films, and PET-MAD relaxed them, and then, with every mass set to 25 u, melted the middle of the stack at 5000 K, held it at 3200 K for 4.5 ps, cooled it to 1400 K in 9 ps and then to 100 K, and relaxed it. r²SCAN in our DFT code at 500 eV (PAW, Γ point, dipole correction) then relaxed it for up to 12 steps, towards 0.12 eV/Å. Atoms tagged 0 stayed where the potentials put them, and those tagged 2 moved as one body. The undoped stacks' and crystalline oxides' values were calculated beforehand in our DFT code, with the same PAW files. A threshold shift is the vacuum step of a blank, which is the same stack with a layer of HfO₂, less this stack's. The learned potential is poor for open 4f shells, so it melted Y in place of Dy, and only the DFT relaxation tells the two apart. There Dy is trivalent, with its 4f electrons held in the core, so their levels are left out of the gap. The blank's layer has as many cations as this one. What HSE06 adds to the blank is taken from a blank with eight. No cell was tested for whether bonds still join the silica to the hafnia.", "check_against_measurements": "At this dose the method failed its check. With La, Al and Y, mean shifts from the blank were 0.37 V off, where predicting no shift gives 0.29, though the three came out in the measured order. From the stack with no layer, which wasn't the check's zero, they were 0.20 V off. The measured values were interpolated or scaled from other doses, and the other elements and quantities are unchecked at this one. Measured with Dy alone, in other stacks: about −0.25 V from a 1 nm cap, of which an unknown share reached the interface (Van Elshocht et al., Journal of Vacuum Science and Technology B 27, 209, 2009). No measured shift was compared for Zr.", "limits": "There is no silicon channel, gate metal or fixed charge, and the layer was put at the interface by hand. The potentials have no explicit long-range electrostatics. PET-MAD's energies favour large dipoles more than r²SCAN's do, so it probably exaggerates differences between layers. The slab's free faces can set its gap. The melt's height is fixed by an assumed volume for each oxide, which the added thickness mostly repeats.", "note": "This is one small glass. Its step scatters from glass to glass by 0.6 to 1.2 V, depending on the layer, so only the mean of many is a prediction. A state's shares are as our DFT code divides it among the atoms, and another division would give other shares.", "caution": "Some of these results are doubtful; see the notes after them.", "zero_of_the_shifts": "The blank only adds HfO₂ to HfO₂, which should shift nothing, yet its vacuum step lies 0.41 ± 0.05 V from that of the stack with no layer, for an unknown cause. So the zero of these shifts is unsure by about that much, and those from the blank were mostly more negative than the measured ones. This layer's mean shift is negative from the blank and positive from the stack with no layer, so the calculation doesn't show which way it moves a threshold.", "threshold_shift_of_all_cells_V": {"mean": -0.297, "standard_error": 0.068, "cells": 128, "mean_from_the_stack_with_no_layer": 0.113}, "r2SCAN": {"vacuum_step_hafnia_less_silica_eV": -1.706, "slab_gap_eV": 4.158, "highest_filled_state_shares": {"Si": 0.04, "O": 0.95, "Hf": 0.0, "Zr": 0.0, "Dy": 0.01}, "lowest_empty_state_shares": {"Si": 0.0, "O": 0.4, "Hf": 0.59, "Zr": 0.0, "Dy": 0.0}, "threshold_shift_V": -0.877, "largest_force_left_eV_per_angstrom": 0.557, "dopants": {"Dy": {"effective_coordination_number": 5.65, "oxygen_bond_angstrom": 2.276, "share_of_its_oxygens_on_Si": 0.43, "share_of_its_oxygens_on_Hf": 0.47}, "Zr": {"effective_coordination_number": 5.33, "oxygen_bond_angstrom": 2.08, "share_of_its_oxygens_on_Si": 0.24, "share_of_its_oxygens_on_Hf": 0.56}}, "Si_O_Si_bridges": 41, "oxygens_on_one_Si": 14, "O_O_bonds": 0}, "structure_from_the_learned_potentials": {"cell_angstrom": [10.5, 10.5, 30.0], "elements": "Si O O O O O Si O O O O O Si Si O Si O O O Si O O O Si O Si Si Si O O Si Si O Si Si Si O O O Si Si O Si O O Si O O O O O Si O Si O O O O Si O Si O Si O O O O O O O O O O O O O O O Hf Hf O O O O O Hf Hf Hf Hf O O O O O O O Hf O Hf Hf O Hf O Hf Hf O O O O O Hf O O O O O O Hf O O O Hf O O Hf Hf O Hf O O Hf O Hf Hf O Hf O O O O O O Hf Hf Zr Dy O Zr O O O Dy Dy O O Dy O O O Dy O Zr O O Zr O Zr O O O O O Dy O Zr O O", "tags": "110111110011111110000100100001110110001000001000001010101010001011100111111222121221212111212211212222212221112112122112121111122212212211122211111111111111111111111111111111111", "positions_angstrom": [[10.181, 2.368, 11.52], [2.819, 2.079, 14.173], [5.498, 1.942, 7.615], [4.789, 8.884, 11.781], [10.206, 1.242, 12.698], [3.637, 7.609, 9.831], [2.449, 6.682, 9.286], [8.566, 0.697, 15.618], [8.62, 5.064, 6.515], [3.021, 6.167, 7.821], [4.691, 1.613, 12.184], [5.862, 6.665, 10.911], [5.064, 8.023, 10.428], [5.835, 1.662, 13.296], [0.717, 3.614, 11.713], [7.898, 3.776, 12.78], [2.844, 4.579, 12.904], [2.45, 4.68, 5.612], [6.457, 4.384, 7.844], [3.416, 8.642, 6.076], [3.221, 0.674, 7.255], [7.95, 5.902, 9.263], [1.993, 8.897, 6.872], [6.089, 3.212, 6.793], [7.417, 9.088, 14.383], [8.752, 9.887, 7.137], [2.376, 6.126, 6.306], [6.188, 8.374, 7.627], [5.011, 3.895, 5.789], [4.044, 1.242, 9.635], [2.156, 4.284, 11.414], [3.636, 8.537, 12.944], [9.232, 0.253, 5.838], [7.474, 6.218, 10.806], [1.686, 5.271, 16.381], [0.744, 7.982, 7.399], [3.233, 3.182, 7.608], [9.786, 8.64, 7.31], [1.094, 7.52, 8.931], [7.53, 5.58, 7.631], [8.826, 3.444, 6.416], [0.48, 1.343, 7.455], [0.002, 1.269, 5.896], [3.533, 9.895, 5.046], [2.107, 5.565, 10.429], [3.462, 3.5, 6.008], [7.404, 2.807, 5.945], [4.726, 8.61, 7.009], [8.807, 0.345, 8.456], [3.287, 2.171, 5.102], [4.245, 4.212, 14.986], [3.953, 1.818, 8.157], [2.213, 0.886, 11.546], [2.821, 0.724, 5.649], [3.195, 3.256, 10.768], [9.991, 2.781, 5.489], [7.098, 0.824, 12.778], [9.069, 2.975, 7.958], [2.861, 3.668, 14.314], [6.768, 6.92, 7.209], [9.789, 1.638, 8.516], [0.836, 6.633, 6.468], [3.492, 1.676, 11.097], [7.237, 9.408, 6.963], [2.179, 8.462, 12.319], [10.333, 1.816, 10.01], [8.671, 2.948, 11.642], [3.229, 7.18, 5.395], [1.272, 0.677, 5.135], [8.379, 7.186, 11.714], [9.097, 7.043, 15.646], [6.023, 8.61, 9.243], [1.102, 1.899, 21.065], [9.033, 5.586, 21.289], [6.464, 3.85, 19.075], [10.156, 5.472, 24.905], [2.098, 5.478, 24.944], [7.667, 3.73, 23.136], [2.581, 8.868, 19.412], [0.95, 0.222, 24.525], [6.663, 1.325, 17.75], [10.193, 3.721, 22.948], [2.1, 8.971, 24.944], [7.708, 5.251, 17.321], [4.9, 5.484, 24.886], [10.307, 0.305, 20.776], [3.531, 8.976, 23.41], [10.473, 3.686, 20.867], [2.514, 5.438, 19.667], [3.878, 8.924, 21.294], [4.902, 1.983, 24.888], [3.837, 7.217, 19.334], [10.192, 7.224, 22.948], [4.941, 7.228, 22.928], [1.791, 6.744, 15.727], [9.314, 2.29, 17.489], [8.784, 5.479, 23.432], [3.911, 3.766, 19.335], [8.783, 1.98, 23.432], [0.951, 7.224, 24.527], [7.669, 7.231, 23.137], [6.192, 0.232, 24.52], [4.9, 8.981, 24.884], [7.067, 6.897, 16.427], [0.952, 3.723, 24.527], [2.412, 0.224, 23.126], [4.94, 3.727, 22.931], [1.048, 9.1, 20.743], [9.042, 8.879, 21.177], [3.82, 5.476, 21.265], [6.193, 3.73, 24.519], [8.781, 4.094, 14.067], [6.322, 9.245, 20.425], [7.34, 5.481, 24.949], [0.961, 0.679, 18.881], [2.415, 3.727, 23.129], [10.156, 8.98, 24.904], [7.994, 8.827, 19.21], [2.852, 5.16, 17.496], [2.102, 1.973, 24.944], [6.31, 1.837, 20.642], [6.193, 7.231, 24.516], [6.334, 5.448, 21.07], [1.071, 5.471, 21.144], [5.25, 7.268, 20.758], [7.777, 5.453, 19.593], [1.296, 7.075, 19.231], [3.532, 1.976, 23.412], [7.343, 1.983, 24.954], [7.665, 0.233, 23.138], [5.256, 3.688, 20.824], [7.34, 8.983, 24.95], [3.531, 5.479, 23.412], [5.037, 0.226, 20.851], [2.412, 7.226, 23.125], [8.783, 8.982, 23.43], [7.089, 8.795, 17.271], [1.219, 0.456, 15.709], [3.798, 2.028, 21.25], [4.94, 0.23, 22.931], [10.16, 1.973, 24.9], [10.191, 0.22, 22.945], [10.433, 7.213, 20.834], [7.854, 2.155, 19.223], [2.527, 2.019, 19.486], [3.664, 7.901, 16.023], [6.418, 3.226, 13.339], [10.304, 0.574, 17.167], [9.926, 9.109, 13.508], [8.702, 0.305, 19.433], [9.057, 2.024, 21.263], [5.289, 5.461, 13.367], [9.195, 4.08, 16.235], [5.437, 1.246, 14.83], [9.605, 9.302, 17.679], [1.416, 10.289, 13.176], [3.642, 0.174, 19.388], [3.402, 9.655, 14.178], [6.663, 7.127, 19.22], [4.772, 4.09, 17.276], [1.595, 4.092, 15.262], [6.556, 0.039, 16.305], [4.17, 7.25, 13.791], [1.376, 3.722, 19.344], [8.552, 7.589, 13.766], [7.221, 4.963, 11.868], [3.299, 0.824, 15.782], [9.191, 7.108, 19.144], [0.253, 5.238, 17.122], [4.632, 9.904, 16.514], [6.897, 6.383, 14.435], [9.044, 3.834, 19.443], [0.222, 7.537, 17.232], [5.167, 6.382, 16.604], [8.673, 0.17, 13.752], [3.387, 2.149, 17.252], [2.179, 8.824, 17.468]]}, "structure_after_r2SCAN": {"cell_angstrom": [10.5, 10.5, 30.0], "elements": "Si O O O O O Si O O O O O Si Si O Si O O O Si O O O Si O Si Si Si O O Si Si O Si Si Si O O O Si Si O Si O O Si O O O O O Si O Si O O O O Si O Si O Si O O O O O O O O O O O O O O O Hf Hf O O O O O Hf Hf Hf Hf O O O O O O O Hf O Hf Hf O Hf O Hf Hf O O O O O Hf O O O O O O Hf O O O Hf O O Hf Hf O Hf O O Hf O Hf Hf O Hf O O O O O O Hf Hf Zr Dy O Zr O O O Dy Dy O O Dy O O O Dy O Zr O O Zr O Zr O O O O O Dy O Zr O O", "tags": "110111110011111110000100100001110110001000001000001010101010001011100111111222121221212111212211212222212221112112122112121111122212212211122211111111111111111111111111111111111", "positions_angstrom": [[10.314, 2.418, 11.454], [2.904, 2.224, 14.132], [5.498, 1.942, 7.615], [4.888, 9.066, 11.697], [10.249, 1.278, 12.6], [3.677, 7.689, 9.788], [2.48, 6.757, 9.261], [8.578, 0.813, 15.3], [8.62, 5.064, 6.515], [3.021, 6.167, 7.821], [4.942, 2.155, 12.05], [5.891, 6.778, 10.884], [5.089, 8.141, 10.39], [6.104, 1.899, 13.128], [0.891, 3.615, 11.67], [8.174, 4.06, 12.597], [3.076, 4.628, 12.699], [2.45, 4.68, 5.612], [6.457, 4.384, 7.844], [3.416, 8.642, 6.076], [3.221, 0.674, 7.255], [8.005, 5.903, 9.175], [1.993, 8.897, 6.872], [6.089, 3.212, 6.793], [7.795, 8.811, 14.145], [8.752, 9.887, 7.137], [2.376, 6.126, 6.306], [6.188, 8.374, 7.627], [5.011, 3.895, 5.789], [4.167, 1.224, 9.624], [2.281, 4.336, 11.281], [3.817, 8.717, 12.933], [9.232, 0.253, 5.838], [7.477, 6.288, 10.65], [2.033, 5.716, 16.041], [0.744, 7.982, 7.399], [3.233, 3.182, 7.608], [9.786, 8.64, 7.31], [1.111, 7.573, 8.933], [7.53, 5.58, 7.631], [8.826, 3.444, 6.416], [0.48, 1.343, 7.455], [0.002, 1.269, 5.896], [3.533, 9.895, 5.046], [2.115, 5.665, 10.399], [3.462, 3.5, 6.008], [7.404, 2.807, 5.945], [4.726, 8.61, 7.009], [8.807, 0.345, 8.456], [3.287, 2.171, 5.102], [4.501, 4.344, 14.728], [3.953, 1.818, 8.157], [2.48, 1.049, 11.591], [2.821, 0.724, 5.649], [3.258, 3.349, 10.491], [9.991, 2.781, 5.489], [7.171, 0.837, 12.576], [9.069, 2.975, 7.958], [3.078, 3.794, 14.15], [6.768, 6.92, 7.209], [9.789, 1.638, 8.516], [0.836, 6.633, 6.468], [3.696, 1.862, 11.034], [7.237, 9.408, 6.963], [2.371, 8.499, 12.328], [10.434, 1.808, 9.968], [8.855, 3.114, 11.508], [3.229, 7.18, 5.395], [1.272, 0.677, 5.135], [8.517, 7.246, 11.382], [9.561, 7.107, 15.306], [6.074, 8.678, 9.221], [1.389, 2.405, 20.601], [9.382, 6.098, 20.829], [6.797, 4.411, 18.648], [10.482, 6.01, 24.413], [2.424, 6.016, 24.452], [7.992, 4.268, 22.644], [2.912, 9.398, 19.007], [1.276, 0.761, 24.033], [6.644, 2.112, 17.369], [10.519, 4.26, 22.456], [2.426, 9.51, 24.452], [8.127, 5.862, 17.0], [5.226, 6.022, 24.394], [10.575, 0.853, 20.252], [3.857, 9.515, 22.918], [10.804, 4.213, 20.388], [2.846, 5.939, 19.168], [4.177, 9.418, 20.803], [5.228, 2.521, 24.396], [4.215, 7.784, 18.721], [10.518, 7.762, 22.456], [5.267, 7.767, 22.435], [2.118, 7.193, 15.383], [9.363, 2.841, 16.892], [9.11, 6.018, 22.94], [4.23, 4.233, 18.881], [9.109, 2.518, 22.94], [1.277, 7.763, 24.034], [7.995, 7.77, 22.644], [6.517, 0.77, 24.028], [5.226, 9.519, 24.392], [7.41, 7.391, 15.913], [1.278, 4.262, 24.035], [2.738, 0.762, 22.634], [5.266, 4.265, 22.439], [1.348, 9.652, 20.269], [9.356, 9.448, 20.684], [4.138, 6.058, 20.744], [6.519, 4.269, 24.027], [9.199, 4.788, 13.573], [6.613, 9.814, 19.943], [7.666, 6.02, 24.457], [1.118, 1.253, 18.384], [2.741, 4.265, 22.637], [10.482, 9.518, 24.412], [8.308, 9.3, 18.769], [3.306, 5.675, 17.035], [2.428, 2.511, 24.452], [6.615, 2.381, 20.191], [6.519, 7.77, 24.024], [6.644, 5.968, 20.633], [1.408, 6.006, 20.648], [5.558, 7.785, 20.271], [8.12, 5.987, 19.152], [1.684, 7.633, 18.77], [3.858, 2.514, 22.92], [7.669, 2.521, 24.462], [7.991, 0.771, 22.646], [5.58, 4.212, 20.364], [7.666, 9.521, 24.458], [3.857, 6.017, 22.92], [5.35, 0.783, 20.383], [2.738, 7.765, 22.633], [9.109, 9.52, 22.938], [7.324, 9.263, 16.886], [1.159, 0.619, 15.335], [4.104, 2.56, 20.788], [5.265, 0.768, 22.439], [10.486, 2.512, 24.408], [10.517, 0.758, 22.453], [10.783, 7.742, 20.362], [8.139, 2.748, 18.735], [2.806, 2.517, 18.993], [4.056, 8.06, 16.046], [6.929, 3.329, 13.384], [10.307, 1.038, 16.758], [10.119, 9.1, 13.07], [8.937, 0.864, 18.822], [9.343, 2.539, 20.751], [5.484, 5.684, 13.217], [9.57, 4.791, 15.83], [5.58, 1.466, 14.6], [9.832, 9.692, 17.282], [1.516, 10.374, 13.044], [3.912, 0.695, 18.972], [3.548, 9.894, 14.082], [7.022, 7.666, 18.864], [5.174, 4.275, 16.893], [1.84, 4.474, 15.012], [6.622, 0.578, 16.161], [4.502, 7.514, 13.793], [1.713, 4.247, 18.893], [9.052, 7.397, 13.344], [7.234, 5.016, 11.662], [3.264, 0.857, 15.701], [9.556, 7.598, 18.721], [0.683, 5.725, 16.913], [4.855, 10.171, 16.379], [7.249, 6.417, 14.102], [9.396, 4.35, 18.96], [0.547, 8.02, 16.81], [5.655, 6.574, 16.275], [8.713, 0.025, 13.499], [3.503, 2.458, 16.938], [2.49, 9.486, 17.031]]}, "notes_on_the_results": {"known_limit": "Where our DFT code holds a lanthanide's 4f shell in the core, it uses pslibrary's PAW files with an added f projector. That projector was set by agreement with VASP, so a repeat in VASP isn't wholly independent. "}, "run_times": ["melt and quench of 2 cells with the learned potential PET-MAD, 64 runs (177 atoms): 2,281 to 5,021 s each on 4 vCPUs (AMD EPYC, Intel Xeon).", "r²SCAN relaxation in our DFT code, 128 runs (177 atoms): 111 to 1,542 s each on 16 vCPUs (AMD EPYC, Intel Xeon).", "HSE06 single point in our DFT code, 4 runs (177 atoms): 526 to 774 s each on 16 vCPUs (AMD EPYC)."]}